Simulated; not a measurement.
{"formula": "BaAg4Si2", "space_group": "Cmmm", "property": "Bader charges", "method": {"name": "r²SCAN, with Bader's analysis of the density", "program": "our DFT code", "known_error": "In our tests on over 100 crystals, our DFT code's and VASP's mean charges of an element differed by 0.01 e in the median, and by about 0.3 e at most, in perchlorates, where our DFT code's match a calculation with all the electrons."}, "notes": ["A Bader charge is not an oxidation state: in a salt it's usually smaller, and in an alloy it also counts how the atoms share the space.", "Our own script averages the atoms' charges, and gives any maximum of the density on a bond between two like atoms of a non-metal or metalloid to those atoms.", "Electrons between the atoms, as in an electride, count as an atom's unless the density has a maximum there."], "structure": {"cell": {"a": 4.581, "b": 13.627, "c": 4.599}, "sites": [["Ba", "2a", 0, 0, 0], ["Ag", "4i", 0, 0.3164, 0], ["Ag", "4j", 0, 0.1856, 0.5], ["Si", "4j", 0, 0.4103, 0.5]], "relaxed_in": "r²SCAN", "starting_structure": "a calculated one from the Alexandria database"}, "values": {"mean_charges_e": {"Ba": 1.25, "Ag": -0.18, "Si": -0.26}, "mean_basin_volumes_Å3": {"Ba": 24.5, "Ag": 19.8, "Si": 19.9}}, "ground_state": {"method": "r²SCAN", "program": "our DFT code", "energy_above_hull_meV_per_atom": 58, "magnetic_order": "none"}, "run_times": {"this_property": ["Our DFT code, r²SCAN single point with Bader charges (7 atoms, 648 k-points): 21 s on 4 vCPUs (AMD EPYC)."]}}